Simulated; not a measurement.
{"formula": "LaIr3", "space_group": "R-3m", "property": "plasma frequency and Fermi velocity", "method": {"name": "r²SCAN", "program": "The DFT code and BoltzTraP2 26.3.1", "known_error": "In our tests on 28 metals, its plasma frequencies missed the measured ones by 13% in the median and were mostly too high, most of all in the magnets Fe and FeSn, at 1.7 and 2.6 times the measured."}, "notes": ["BoltzTraP2 interpolated the bands from 663 irreducible k-points. The sums over the Fermi surface are at 300 K, without spin–orbit coupling. The plasma frequency is Drude's, unscreened. All electrons are taken to have one mean free path λ, which isn't calculated. Correlations that make electrons heavier are left out."], "values": {"plasma_frequency_eV": 2.86, "rms_fermi_velocity_1e5_m_per_s": 2.68, "resistivity_times_mean_free_path_1e-16_ohm_m2": 17.2, "lowest_plasma_frequency_eV": 2.79, "highest_plasma_frequency_eV": 2.99, "resistivity_times_mean_free_path_along_best_axis_1e-16_ohm_m2": 17.2, "resistivity_times_mean_free_path_along_worst_axis_1e-16_ohm_m2": 17.4}, "structure": {"cell": {"a": 5.388, "c": 26.555}, "sites": [["La", "3a", 0, 0, 0], ["La", "6c", 0, 0, 0.1395], ["Ir", "3b", 0, 0, 0.5], ["Ir", "6c", 0, 0, 0.3313], ["Ir", "18h", 0.164, 0.836, 0.4133]], "relaxed_in": "r²SCAN", "starting_structure": "a calculated one from the Materials Project"}, "ground_state": {"method": "r²SCAN", "program": "dft", "energy_above_hull_meV_per_atom": 4, "magnetic_order": "none"}, "notes_on_the_results": {"notes": ["The plasma frequency is 2.79 eV in the ab plane and 2.99 along c, with a root mean square of 2.86.", "The resistivity times λ is 17.2 × 10⁻¹⁶ Ω m² in the ab plane and 17.4 along c, with a harmonic mean of 17.2."]}, "run_times": {"this_property": ["r²SCAN single point with band energies (12 atoms, 242 k-points, bands at 48 k-points): 36 s on 4 vCPUs (AMD EPYC).", "r²SCAN single point with band energies, 6 runs (12 atoms, 242 k-points): from 11 s (bands at 98 k-points) to 34 s (bands at 663 k-points) on 16 vCPUs (AMD EPYC), summing to 2.2 min.", "BoltzTraP2, band interpolation and Boltzmann transport, 4 runs (12 atoms, 8 bands): from 3 s (98 irreducible k-points) to 6 s (663 irreducible k-points) on 4 vCPUs (AMD EPYC), summing to 17 s.", "Together these used 40 vCPU-minutes."]}}